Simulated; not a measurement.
{"formula": "Ba8Pd2PtAu", "space_group": "P2/m", "property": "plasma frequency and Fermi velocity", "method": {"name": "r²SCAN", "program": "The DFT code and BoltzTraP2 26.3.1", "known_error": "In our tests on 28 metals, its plasma frequencies missed the measured ones by 13% in the median and were mostly too high, most of all in the magnets Fe and FeSn, at 1.7 and 2.6 times the measured."}, "notes": ["BoltzTraP2 interpolated the bands from 292 irreducible k-points. The sums over the Fermi surface are at 300 K, without spin–orbit coupling. The plasma frequency is Drude's, unscreened. All electrons are taken to have one mean free path λ, which isn't calculated. Correlations that make electrons heavier are left out."], "structure": {"cell": {"a": 7.577, "b": 9.439, "c": 7.655, "beta": 90.15}, "sites": [["Ba", "2m", 0.216, 0, 0.8069], ["Ba", "2n", 0.2058, 0.5, 0.8175], ["Ba", "4o", 0.286, 0.2409, 0.3098], ["Pd", "2i", 0, 0.2474, 0], ["Pt", "1g", 0.5, 0, 0.5], ["Au", "1h", 0.5, 0.5, 0.5]], "relaxed_in": "r²SCAN", "starting_structure": "a calculated one from the Alexandria database"}, "values": {"plasma_frequency_eV": 1.83, "rms_fermi_velocity_1e5_m_per_s": 3.68, "resistivity_times_mean_free_path_1e-16_ohm_m2": 57.2, "lowest_plasma_frequency_eV": 1.73, "highest_plasma_frequency_eV": 1.93, "resistivity_times_mean_free_path_along_best_axis_1e-16_ohm_m2": 53.7, "resistivity_times_mean_free_path_along_worst_axis_1e-16_ohm_m2": 64.8}, "ground_state": {"method": "r²SCAN", "program": "dft", "energy_above_hull_meV_per_atom": 0, "magnetic_order": "none"}, "notes_on_the_results": {"notes": ["The plasma frequency is 1.93 eV along b, 1.81 at 10° from [10−1] and 1.73 at 9° from [101], with a root mean square of 1.83. On their own k-mesh, these sums have 0.43 states per eV and atom at the Fermi level.", "The resistivity times λ is 53.7 × 10⁻¹⁶ Ω m² at 5° from [10−1], 54.3 along b and 64.8 at 5° from [101], with a harmonic mean of 57.2."]}, "run_times": {"this_property": ["r²SCAN single point with band energies, 5 runs (12 atoms, 90 k-points): from 19 s (bands at 50 k-points) to 47 s (bands at 320 k-points) on 16 vCPUs (AMD EPYC), summing to 2.7 min.", "BoltzTraP2, band interpolation and Boltzmann transport, 3 runs (12 atoms, 6 bands): from 2 s (50 irreducible k-points) to 3 s (292 irreducible k-points) on 4 vCPUs (AMD EPYC), summing to 8 s.", "Together these used 44 vCPU-minutes."]}}